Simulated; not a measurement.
{"formula": "La2FeInO6", "space_group": "P2_1/c", "property": "magnetic ordering temperature, exchange couplings and magnons", "method": {"name": "r²SCAN+U (U = 2.5 eV on Fe) fit to collinear orders' energies, with a classical Monte Carlo", "program": "The DFT code and UppASD 6.0.2", "known_error": "On oxides and fluorides with a U it was mostly too low, and came within a quarter of the measured ordering temperature for 7 of 9 in our first test but only 1 of 11 in a second, where it gave 0.1 to 2 times the measured one, and it was far too high for a ferromagnetic iodide."}, "notes": ["The couplings are from the energies of collinear orders, with the relaxed crystal held. 17 runs were made, in cells of up to 40 atoms. The k-meshes have 16 to 36 points.", "The Curie–Weiss temperature is much rougher than an ordering temperature, and can have the wrong sign where couplings compete.", "A coupling's neighbours are the number of such pairs that an atom of its first site has, on average.", "With the same couplings, quantum spins S would have mean-field and Curie–Weiss temperatures (S + 1)/S times as large as these classical ones.", "With a U the couplings and magnons may still be too strong. Classical spins order too low, which can hide that in the temperature.", "The remaining notes are on the crystal's structure and ground state.", "In our tests on oxides, the gap in r²SCAN with a U missed measured ones by 0.5 eV on average, and was about as often too wide as too narrow.", "r²SCAN+U can choose the wrong magnetic order, or give one to a crystal that really has none."], "caution": "Some of these results are doubtful; see the notes after them.", "structure": {"cell": {"a": 5.649, "b": 5.79, "c": 9.871, "beta": 125.18}, "sites": [["La", "4e", 0.2622, 0.0473, 0.7501], ["Fe", "2a", 0, 0, 0], ["In", "2d", 0.5, 0, 0.5], ["O", "4e", 0.1445, 0.0318, 0.2417], ["O", "4e", 0.2483, 0.7113, 0.0533], ["O", "4e", 0.339, 0.1964, 0.0504]], "relaxed_in": "r²SCAN+U (U = 2.5 eV on Fe)", "starting_structure": "a guess, made by putting other elements into a known structure and scaling its cell"}, "values": {"neel_temperature_K": 13, "mean_field_temperature_K": 31, "curie_weiss_temperature_K": -81, "model_keeps_the_order": true, "magnon_bandwidth_meV": 5.8, "fastest_magnon_speed_km_per_s": 3.6, "mean_spins_with_what_they_induce_μB": {"Fe": 5.0}, "chief_couplings": [{"pair": "Fe–Fe", "distance_Å": 5.65, "neighbours": 2, "spins": "opposed", "J_meV": -1.31}, {"pair": "Fe–Fe", "distance_Å": 5.7, "neighbours": 4, "spins": "half opposed", "J_meV": -1.64}, {"pair": "Fe–Fe", "distance_Å": 5.72, "neighbours": 4, "spins": "half opposed", "J_meV": -1.68}, {"pair": "Fe–Fe", "distance_Å": 5.79, "neighbours": 2, "spins": "opposed", "J_meV": -2.58}, {"pair": "Fe–Fe", "distance_Å": 8.07, "neighbours": 2, "spins": "parallel", "J_meV": 0.03}, {"pair": "Fe–Fe", "distance_Å": 8.09, "neighbours": 2, "spins": "parallel", "J_meV": 0.04}]}, "ground_state": {"method": "r²SCAN+U", "program": "dft", "energy_above_hull_meV_per_atom": 24, "magnetic_order": "antiferromagnetic"}, "notes_on_the_results": {"notes": ["They are fitted to E = −Σ J e·e over pairs of unit vectors, so a positive J favours parallel spins. There are 6 couplings, out to 8.1 Å, which take in those of longer bonds. The fit has no separate term for one bond within that reach, at 8.09 Å, so its coupling is either missing or taken in by others. The fit misses the energies by 0.03 meV per spin, where those energies span 14 meV per spin.", "All of one atom's couplings add up to: Fe +7.92 meV. In such a sum each counts as positive where it favours this order. In the model, parallel spins lie 14 meV per spin above this order, with the structure held.", "In the model this order is stable against every small turn, so no spiral, canting or other order lies lower.", "Couplings that oppose this order cancel 46% of those that favour it. The Monte Carlo's figure is sensitive to errors in that share.", "The magnons are from linear spin-wave theory without anisotropy. The lowest branch's long waves travel at up to 0.84 km/s. Another branch, with little or no gap, reaches 3.6 km/s, by the same theory in our own scripts. The second is taken as the magnons' speed."]}, "run_times": {"this_property": ["r²SCAN+U single point, 16 runs (spin-polarised): from 9 s to 16 s (both of those: 40 atoms, 16 k-points) on 16 vCPUs (AMD EPYC), summing to 3.4 min.", "r²SCAN+U single point (20 atoms, 36 k-points, spin-polarised): 18 s on 4 vCPUs (AMD EPYC).", "UppASD, classical Heisenberg Monte Carlo temperature scan with the model's ground state and spin waves (4 spins and 32 couplings per cell, supercells of some thousands of spins): 19 s on 16 vCPUs (AMD EPYC).", "Together these used 61 vCPU-minutes."]}}